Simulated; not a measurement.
{"material": "amorphous In₅₆Sn₃₇Ge₇ oxide", "nominal_atomic_percent": {"Ge": 2.57, "In": 20.59, "O": 63.24, "Sn": 13.6}, "how_its_cells_were_made": "The learned potential PET-MAD-S 1.6 cooled 6 melts of about 99 atoms (starting temperature 3600 to 3800 K) at 79 to 84 K/ps, with its pressure corrected to DFT's, to 45% of their starting temperature, and then to 300 K in a few ps. VASP, in r²SCAN+rVV10 without spin, then relaxed each glass's atoms and volume at 0 K. Springs kept the hot anions from pairing. So fast a quench leaves more disorder than a real glass has, and the composition may really crystallise or unmix.", "cell": "Number 6 of 6. One cell's values scatter about the glass's.", "atoms_in_the_cell": {"Ge": 2, "In": 20, "O": 62, "Sn": 14}, "structure": {"method": "A learned potential's quench, last relaxed in r²SCAN+rVV10 by our DFT code.", "cubic_cell_side_angstrom": 10.861, "positions_angstrom": {"Ge": [[0.32, 8.82, 2.0], [1.3, 10.62, 4.29]], "In": [[0.85, 2.84, 3.71], [0.81, 0.11, 7.74], [4.52, 4.31, 4.05], [0.71, 3.11, 8.4], [6.69, 10.11, 4.53], [5.45, 7.95, 9.86], [8.7, 1.92, 9.08], [3.72, 2.92, 7.69], [6.65, 2.49, 6.47], [7.35, 4.99, 8.78], [5.01, 9.44, 1.71], [6.87, 6.87, 4.36], [3.32, 2.72, 0.61], [10.86, 4.3, 0.57], [2.3, 9.67, 10.23], [3.73, 8.01, 4.48], [8.73, 4.79, 2.97], [6.51, 3.17, 0.96], [7.86, 8.24, 7.64], [10.84, 8.16, 5.64]], "O": [[1.36, 7.66, 9.9], [6.55, 6.37, 10.86], [10.19, 1.56, 7.74], [5.27, 1.69, 0.2], [5.47, 0.2, 2.9], [4.23, 7.66, 0.81], [4.09, 2.7, 2.73], [9.88, 8.75, 7.47], [10.54, 2.62, 10.22], [6.97, 8.9, 0.83], [2.0, 1.88, 7.34], [0.13, 9.2, 3.7], [4.87, 10.66, 5.53], [4.42, 0.92, 8.18], [1.27, 2.53, 1.62], [2.17, 4.4, 4.29], [10.78, 0.92, 3.96], [7.98, 2.84, 2.38], [5.5, 4.17, 7.7], [0.89, 7.25, 1.73], [7.5, 8.48, 5.59], [8.23, 3.57, 7.34], [4.8, 2.65, 5.4], [9.0, 6.09, 7.65], [9.05, 5.3, 0.83], [6.98, 1.25, 8.08], [0.06, 4.69, 2.66], [5.55, 8.36, 3.52], [2.09, 5.07, 0.85], [8.16, 10.5, 3.07], [7.49, 1.19, 5.06], [0.28, 4.12, 6.64], [4.21, 8.05, 6.54], [5.09, 6.0, 5.22], [3.96, 6.59, 9.07], [9.75, 0.87, 1.45], [9.66, 3.24, 4.44], [3.06, 4.94, 6.89], [6.39, 6.77, 8.11], [1.05, 7.02, 7.2], [3.73, 6.07, 2.92], [4.54, 9.89, 10.51], [6.18, 4.93, 2.65], [1.37, 10.05, 1.34], [9.65, 8.78, 1.13], [8.23, 6.91, 2.78], [1.88, 7.06, 4.55], [7.73, 0.4, 10.36], [4.74, 4.28, 0.34], [1.06, 9.98, 5.91], [0.31, 10.51, 9.76], [0.33, 5.27, 9.43], [7.64, 3.46, 10.09], [7.74, 5.05, 4.9], [2.46, 1.04, 10.57], [2.54, 9.71, 8.17], [10.4, 6.14, 5.07], [8.81, 7.64, 9.72], [2.24, 1.33, 4.48], [6.03, 9.45, 8.4], [2.61, 3.79, 9.4], [2.88, 9.85, 3.71]], "Sn": [[4.15, 1.13, 4.06], [1.73, 5.84, 2.78], [8.86, 1.49, 3.61], [8.3, 7.16, 0.78], [1.45, 5.54, 5.9], [4.27, 9.95, 7.29], [8.38, 10.34, 1.1], [10.55, 7.17, 8.72], [5.82, 0.5, 9.57], [2.29, 5.81, 9.84], [0.58, 1.02, 0.4], [4.68, 6.09, 7.2], [9.3, 4.71, 6.09], [5.02, 5.93, 1.36]]}}, "density": {"method": "The volume that VASP's r²SCAN+rVV10 gave after the learned potential's quench.", "known_error": "It was 4% from the measured density (root mean square) in 45 oxide glasses and dense films.", "g_per_cm3": 6.6}, "thermal_conductivity": {"method": "Calculated by the harmonic theory of Allen and Feldman, in r²SCAN+rVV10 without spin, by our plane-wave PAW DFT code. That relaxed the cell's atoms again at its volume, to 0.003 eV/Å, and found its force constants by perturbation theory, at 500 eV and Γ. They were interpolated to 4×4×4 wavevectors, with the long-ranged forces of the Born charges. A mode's diffusivity sums its couplings to the others by the heat flux, and we gave that sum's delta function a Gaussian's standard deviation of 1.1 meV, which is four spacings of the lower half of the modes. The modes have Bose–Einstein statistics, and the structure is frozen at every temperature. Anharmonicity, the long free paths of sound waves, any electrons' heat and a film's interfaces are left out.", "known_error": "It usually reads low, and it failed its check on films. For about 55 bulk oxide glasses at room temperature, it gave a median 0.8 of the measured value, and 0.65 to 1.1 for eight in ten. About a quarter of those were measured as diffusivities, which we multiplied by our own heat capacities. For 19 oxide and nitride films the median was 0.8 too, but that range was 0.5 to 1.6, and it predicted the changes between one laboratory's films no better than assuming none. In–Zn and In–Ga–Zn oxides read 0.45 to 0.75, and no oxide of Hf or Zr could be checked. Other temperatures are nearly unchecked, and the cold values can be much lower still, as Si₃N₄'s was at 100 K.", "at_300_k_w_per_m_k": 0.771, "along_x_y_and_z_at_300_k_w_per_m_k": [0.747, 0.803, 0.763], "by_temperature_w_per_m_k": {"100 K": 0.421, "150 K": 0.56, "200 K": 0.657, "250 K": 0.724, "300 K": 0.771, "400 K": 0.828, "500 K": 0.859, "600 K": 0.877}}, "dielectric_response": {"method": "Perturbation theory in r²SCAN+rVV10 by our DFT code, on a shifted 2×2×2 mesh, with the ions' part from the harmonic modes at Γ. One soft mode can dominate that part in a cell.", "known_error": "These weren't themselves checked against measurements. In 356 oxide cells both constants were a median 2% above those of a method in VASP, whose static constant erred by about 25% against measured oxides. That one was 1.6 to 1.8 times too high for five of nine films with much La or Zr, and only 0.4 to 0.6 of the four highest measured constants, those of Nb₂O₅, SrTa₂O₆, LaLuO₃ and a bismuth borate.", "electronic_dielectric_constant": 4.31, "static_dielectric_constant": 14.8, "mean_born_charges_e": {"Ge": 3.69, "In": 3.33, "O": -2.09, "Sn": 4.0}}, "run_times": ["r²SCAN+rVV10 relaxation, perturbation theory with a field and Allen–Feldman sums in our DFT code (98 atoms): 742 s on 16 vCPUs (AMD EPYC)."]}